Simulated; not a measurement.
{"formula": "Cs3La2PuTe6", "space_group": "C2/m", "property": "band gap", "method": {"name": "HSE06, without phonons or spin–orbit coupling", "program": "dft", "known_error": "We have no test on such magnets, and in our tests on four magnetic dioxides of actinides HSE06 missed the measured gap by 0.3 eV on average."}, "notes": ["The least direct gap is taken within one spin.", "Spin–orbit coupling, which is left out, splits a partly filled f shell, and may change this gap markedly.", "Coordinates of k are in the reciprocal axes of the conventional cell.", "The remaining notes are on the crystal's structure and ground state.", "A partly filled 5f shell has several states in r²SCAN, and a calculation can end in one that is up to 0.1 eV per atom above the lowest, with another gap and another ranking of the magnetic orders.", "r²SCAN+rVV10 can choose the wrong magnetic order, or give one to a crystal that really has none."], "caution": "The crystal's structure or ground state is in some doubt; see the notes after the results.", "values": {"band_gap_eV": 1.92, "gap_type": "indirect", "valence_top_at": "Γ", "conduction_bottom_at": "zone-boundary point k = (0, 1, 0)", "least_direct_gap_eV": 2.24, "least_direct_gap_at": "Γ", "band_gap_with_spin_orbit_eV": null}, "structure": {"cell": {"a": 8.149, "b": 14.063, "c": 9.244, "beta": 107.07}, "sites": [["Cs", "2a", 0, 0, 0], ["Cs", "4g", 0, 0.3311, 0], ["La", "4h", 0, 0.1664, 0.5], ["Pu", "2d", 0, 0.5, 0.5], ["Te", "4i", 0.2384, 0, 0.6977], ["Te", "8j", 0.2291, 0.3365, 0.6963]], "relaxed_in": "r²SCAN+rVV10", "starting_structure": "a calculated one from the Alexandria database"}, "ground_state": {"method": "r²SCAN+rVV10", "program": "dft", "energy_above_hull_meV_per_atom": 0, "band_gap_eV": 0.89, "band_gap_with_spin_orbit_eV": 0.83, "magnetic_order": "ferromagnetic", "kind_of_order_is_decided_in_this_method": false}, "notes_on_the_results": {"notes": ["Both edges belong to the majority spin.", "HSE06 with spin–orbit coupling isn't set up here for magnets. The change that the coupling makes in r²SCAN+rVV10 would leave a gap of 1.86 eV, but what it does to this partly filled shell there needn't hold in HSE06.", "The remaining notes are on the crystal's structure and ground state.", "The ground state's moments on plutonium are the spins alone, without the orbital moments that spin–orbit coupling brings. The real moments on plutonium, and their order, may be quite different, or they may vanish.", "The magnetic order is undecided, since the lowest states are too close to rank with confidence.", "The gap depends on the order: in r²SCAN+rVV10 and on the same k-points, another state, with opposed spins and no net moment, has a gap that is 0.09 eV wider."]}, "run_times": {"this_property": ["HSE06 single point with band energies (12 atoms, 18 k-points, bands at 8 k-points, spin-polarised): 21 min on 16 vCPUs (Intel Xeon).", "HSE06 single point with band energies (12 atoms, 18 k-points, bands at 8 k-points, spin-polarised): 9.2 min on 32 vCPUs (Intel Xeon).", "PBEsol+U single point, 2 runs (12 atoms, 5 k-points, spin-polarised): 22 to 50 s each on 4 vCPUs (Intel Xeon).", "PBEsol+U search for the lowest filling of the orbitals (12 atoms, 5 k-points, spin-polarised, light settings): 88 s on 4 vCPUs (Intel Xeon).", "Together these used 11 vCPU-hours."]}}